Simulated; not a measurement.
{"formula": "Sr2Rh5B4", "space_group": "Fmmm", "property": "optical response and colour of a metal", "method": {"name": "r²SCAN", "program": "dft", "known_error": "In our tests on 21 metals, its reflectance near 633 nm missed the measured one by 4 percentage points in the median, but by 19 to 28 in copper, TiN and AuAl₂, and in an earlier test by 38 in VN."}, "notes": ["The spectrum is that of independent particles, without local fields or spin–orbit coupling. The free electrons' damping isn't calculated, but taken as 0.1 eV. The transitions between bands are smeared by 0.1 eV, and their lifetimes, which would smooth peaks and dips, are left out.", "A reflectance is a flat surface's at normal incidence, and the colour is that of its mirror reflection in daylight. They and ε are means over polarisations. The film is free-standing and has that mean ε, and the sunlight is AM1.5G. The sphere is far smaller than the wavelength, and a value for a range is a mean over photon energy.", "The lowest plasmon is taken as the first energy at which ε₁ rises through zero with an ε₂ under 2, or under 5 if that zero is sharp. The strongest peak of energy loss can lie far higher. Over 8 eV ε₁ often grazes zero, so the plasmon can be many eV wide, and another zero could have counted. Its energy hasn't been tested against measurement."], "structure": {"cell": {"a": 5.539, "b": 10.062, "c": 11.258}, "sites": [["Sr", "8i", 0, 0, 0.3562], ["Rh", "4a", 0, 0, 0], ["Rh", "8e", 0.25, 0.25, 0], ["Rh", "8f", 0.25, 0.25, 0.25], ["B", "16m", 0, 0.1649, 0.1282]], "relaxed_in": "r²SCAN", "starting_structure": "a calculated one from the Materials Project"}, "values": {"unscreened_plasma_energy_of_free_electrons_eV": 3.28, "least_unscreened_plasma_energy_over_polarisations_eV": 3.07, "polarisation_of_plasmon_and_onset": "none, as they are those of the mean ε", "lowest_plasmon_eV": 12.97, "interband_onset_eV": null, "reflectance_percent": {"450 nm": 41, "550 nm": 46, "633 nm": 53, "650 nm": 54}, "permittivity_at_633_nm": {"ε1": -0.09, "ε2": 18}, "interband_ε2": {"0.5 eV": 35, "0.75 eV": 23, "1 eV": 20, "1.25 eV": 18, "1.5 eV": 24, "2 eV": 17, "3 eV": 10, "5 eV": 7.3}, "plasmonic_quality_−ε1/ε2_at_633_nm": 0.01, "colour_CIELAB": {"L*": 74, "a*": 3, "b*": 6, "C*": 7}, "sunlight_absorbed_by_an_opaque_piece_percent": 49, "daylight_through_a_10_nm_film_percent": 30, "width_of_hyperbolic_range_eV": 0.0, "absorption_of_a_small_sphere_in_water_um2_per_um3": {"400 to 700 nm": 19, "700 to 1350 nm": 5.2}, "mean_interband_ε2_from_800_to_2500_nm": 22}, "ground_state": {"method": "r²SCAN", "program": "dft", "energy_above_hull_meV_per_atom": 1, "magnetic_order": "none"}, "notes_on_the_results": {"notes": ["The free electrons' plasma energy is 3.28 eV (3.4 along a, 3.1 along b and 3.4 along c). The mean ε₁ first rises through zero at 0.84 eV, but with an ε₂ of 22 that is too damped to count as a plasmon. The lowest zero that is sharp, or has little loss, is the plasmon at 12.97 eV.", "Up to 8 eV, the mean ε₂ of the transitions between bands has a local peak of 24 at 1.6 eV. It is already over 1 at 0.3 eV, the lowest energy that is looked at, so no onset is given. A clear window, in which it stays under 1 just above the plasmon, is looked for only where the plasmon lies under 5 eV.", "At 633 nm, by axis, ε is −0.20 + 20i along a, −4.1 + 12i along b and 4.0 + 21i along c. Depending on the polarisation, it reflects 54% along a, 53% along b and 52% along c, a contrast of 2 points.", "The absorption of a small sphere of it in water has no strong, clear peak between 0.5 and 5 eV, but rises to 50 μm² per μm³ by 5 eV. The sphere's plasmon needs ε₁ near −3.5 and a small ε₂.", "From 5.39 eV to 6.78 eV, ε₁ is negative for one polarisation and positive for another, and that is the widest of several such stretches. But to count as hyperbolic it has to be larger in size than ε₂ in both, and no such range is 0.05 eV wide. Within that stretch it comes nearest at 5.88 eV, where ε is −1.6 + 6.3i along a, 2.1 + 4.6i along b and 0.96 + 7.4i along c."]}, "run_times": {"this_property": ["r²SCAN single point with independent-particle optics (11 atoms, 8×8×8 k-mesh, 84 empty bands): 50 min on 4 vCPUs (Intel Xeon)."]}}